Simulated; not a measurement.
{"formula": "Zr2TiSe6", "space_group": "C2/m", "property": "surface energy and band edges", "of": {"face": "(2 0 -1)", "termination": "3 Se, with Zr2Ti at 1.55 Å beneath it as cut"}, "method": {"name": "r²SCAN+rVV10 on a slab, with HSE06 for the band edges that are marked so", "program": "dft", "known_error": "In our tests on ten faces, ionisation energies were on average 0.4 eV off in HSE06 and 0.8 in r²SCAN, and up to 1.1 and 1.7 too low (MgO), and seven faces' affinities 0.3 and 0.4 eV off on average, and up to 0.9 and 1.2; the surface energy is untested."}, "notes": ["Layers, chains or molecules can stay where the learned potential left them, with forces under the limit, so the outer atoms' moves are unsure.", "The cut breaks no bond between nearest neighbours.", "The slab is bare and stoichiometric. A learned potential (PET-OMat) chose its cut and starting positions, from which r²SCAN+rVV10 relaxed it, with its middle held. A reconstruction may have been missed."], "caution": "The crystal's structure or ground state is in some doubt; see the notes after the results.", "structure": {"cell": {"a": 13.891, "b": 3.715, "c": 8.901, "beta": 106.15}, "sites": [["Zr", "4i", 0.3341, 0, 0.6718], ["Ti", "2a", 0, 0, 0], ["Se", "4i", 0.0231, 0, 0.2966], ["Se", "4i", 0.3091, 0, 0.3594], ["Se", "4i", 0.3673, 0, 0.9812]], "relaxed_in": "r²SCAN+rVV10", "starting_structure": "a calculated one from the Alexandria database", "slab": {"atoms": 36, "thickness_A": 24.6, "surface_cell": {"a": 3.71, "b": 9.83, "gamma": 79.1}}}, "values": {"surface_energy_J_per_m2": 0.17, "cleavage_energy_meV_per_A2": 21.1, "ionisation_energy_eV": 5.74, "electron_affinity_eV": 5.5, "ionisation_energy_hse06_eV": 5.89, "electron_affinity_hse06_eV": 5.25, "gap_at_face_eV": 0.24, "tensile_surface_stress_averaged_over_directions_N_per_m": 0.0, "outer_atoms_move_out_from_slab_middle_A": {"Se": 0.01}}, "ground_state": {"method": "r²SCAN+rVV10", "program": "dft", "energy_above_hull_meV_per_atom": 16, "magnetic_order": "none"}, "notes_on_the_results": {"notes": ["The remaining notes are on the crystal's structure and ground state.", "In r²SCAN+rVV10, a gap as narrow as this crystal's is often half the real one, or less."]}, "run_times": {"this_property": ["The learned potential PET-OMat, first guess at the structure, which DFT may not use (9 atoms): 6 s on 4 vCPUs (AMD EPYC).", "The learned potential PET-OMat, screening and relaxations of candidate slabs (at most 128 atoms, 15 faces): 1.9 min on 16 vCPUs (AMD EPYC).", "r²SCAN+rVV10 relaxation in a fixed cell, 2 runs (18 k-points, cell with vacuum): 33 s (27 atoms, 5 steps) and 59 s (36 atoms, 2 steps) on 16 vCPUs (Intel Xeon).", "r²SCAN+rVV10 single point, 2 runs (24 k-points, cell with vacuum): 17 s (36 atoms) and 33 s (27 atoms) on 16 vCPUs.", "r²SCAN+rVV10 single point, 2 runs: 31 s (9 atoms, 144 k-points) and 33 s (27 atoms, 10 k-points, cell with vacuum) on 4 vCPUs (Intel Xeon).", "r²SCAN+rVV10 single point with band energies (36 atoms, 24 k-points, bands at 24 k-points, cell with vacuum): 36 s on 16 vCPUs (AMD EPYC).", "r²SCAN+rVV10 single point with band energies, 2 runs (9 atoms, bands at 1 k-point): 12 s (60 k-points) and 17 s (96 k-points) on 4 vCPUs (Intel Xeon).", "HSE06 single point with band energies, 2 runs (9 atoms, 60 k-points): 27 s (bands at 2 k-points) and 34 s (bands at 5 k-points) on 16 vCPUs (AMD EPYC).", "HSE06 single point (9 atoms, 60 k-points): 58 s on 16 vCPUs (AMD EPYC).", "HSE06 single point (27 atoms, 10 k-points, cell with vacuum): 97 s on 16 vCPUs (Intel Xeon).", "Together these used 2.4 vCPU-hours."]}}